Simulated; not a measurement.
{"formula": "Ba2CoB6O12", "space_group": "R-3", "property": "pair of antisites", "of": {"defect": "Ba and Co on each other's sites", "charge": 0}, "method": {"name": "r²SCAN+U (U = 2.3 eV on Co) supercell, relaxed in a fixed cell", "program": "dft", "known_error": "It wasn't checked against measurement; in our tests larger cells changed it by up to 0.52 eV, and may change it by more where the two atoms aren't neighbours or leave their sites."}, "notes": ["Two nearby atoms of unlike elements, from among B, Ba and Co, were exchanged in a ferromagnetic supercell of 126 atoms that repeats every 11.8 Å, and all atoms were relaxed in the fixed cell.", "Only the neutral defect was calculated, though in a crystal with a gap a charged one may cost less.", "The remaining notes are on the crystal's structure and ground state.", "In our tests on oxides, the gap in r²SCAN with a U missed measured ones by 0.5 eV on average, and was about as often too wide as too narrow.", "r²SCAN+U can choose the wrong magnetic order, or give one to a crystal that really has none."], "caution": "Some of these results are doubtful; see the notes after them.", "values": {"energy_to_exchange_two_nearby_atoms_eV": 3.22}, "structure": {"cell": {"a": 7.083, "c": 16.632}, "sites": [["Ba", "6c", 0, 0, 0.2105], ["Co", "3a", 0, 0, 0], ["B", "18f", 0.0551, 0.2238, 0.5888], ["O", "18f", 0.0031, 0.7644, 0.0802], ["O", "18f", 0.0522, 0.2149, 0.4107]], "relaxed_in": "r²SCAN+U (U = 2.3 eV on Co)", "starting_structure": "a measured one from the Crystallography Open Database"}, "ground_state": {"method": "r²SCAN+U", "program": "dft", "energy_above_hull_meV_per_atom": 6, "magnetic_order": "ferromagnetic", "kind_of_order_is_decided_in_this_method": false}, "notes_on_the_results": {"notes": ["The cheapest pair that stays exchanged is Ba–Co (3.50 Å), whose exchange takes 3.22 eV.", "The mean distance to the atoms that were nearest to each site goes from 2.84 to 2.74 Å with Co on Ba's site (9 O, which end at 2.00 to 3.73 Å) and from 2.15 to 2.60 Å with Ba on Co's site (6 O). Those atoms are each site's nearest before the swap, and needn't be so afterwards. The distances that shorten by 0.4 Å or more, to under 3.6 Å, are 2 Co–O from 2.74 to 2.02 Å, 1 Co–O from 2.87 to 2.07 Å, 2 Ba–O from 3.60 to 3.16 Å, 1 Co–O from 2.74 to 2.20 Å, 1 B–Co from 3.29 to 2.83 Å, 2 B–Co from 3.52 to 3.04 Å and 14 more, which may include new bonds. In all, 1 Co and 1 O move by 0.7 to 0.8 Å.", "The exchanged atoms' moments: Co +2.6 μB, against +2.7 on its own site. Each is counted in a sphere whose size follows the atom's shortest bond, so part of a change can come from that. The crystal's gap in r²SCAN+U is 3.89 eV, and the swap leaves 1.0 empty states in it, about 2.8 eV above the valence band, and 2.0 empty states in it, about 3.5 eV above the valence band. Further empty levels lie down to about 0.2 eV under the conduction band, and its filled levels lie up to about 0.2 eV above the valence band.", "With a U, electrons can settle in several states. Those beside the swap weren't fully searched, and no start moved an electron between atoms, so a lower state may have been missed.", "One Ba lies 7.1 Å away, about as far as the supercell reaches, yet its bond to one O, which is 4.7 Å from the defect, goes from 2.90 to 3.02 Å. So the distortion may be that of the defect and its copies together, and a lone one's may differ. A learned potential (PET-OMat) gave DFT its first guesses. It also pushed the atoms around this pair to look for other minima, and the lowest that it reached in that way led DFT to the same energy as another starting structure. Also relaxed: B–Co (3.04 Å) from its first guess, 0.29 eV higher; another B–Co (3.04 Å), 0.32 eV higher; a third B–Co (3.04 Å) from its first guess, 0.36 eV higher; a third B–Co (3.04 Å) from a pushed guess, 0.61 eV higher; B–Co (3.04 Å) from a pushed guess, 0.73 eV higher; B–Ba (3.63 Å), 3.47 eV higher. Another B–Ba (3.63 Å), a third B–Ba (3.63 Å), B–Ba (3.52 Å), another B–Ba (3.52 Å) and B–Ba (3.53 Å) don't count, since on relaxing one of the two atoms goes back to its own site. Further pairs were relaxed only with that potential, which puts B–Ba (3.30 Å), another B–Ba (3.30 Å) and B–Ba (3.29 Å) higher, though it can misrank them.", "The remaining notes are on the crystal's structure and ground state.", "The magnetic order is undecided, since the lowest states are too close to rank with confidence."]}, "run_times": {"this_property": ["The learned potential PET-OMat, relaxations of a supercell with an antisite pair (126 atoms, 13 defect positions): 5.8 min on 16 vCPUs (AMD EPYC).", "r²SCAN+U relaxation in a fixed cell, 15 runs (126 atoms, 8 k-points, spin-polarised): from 3.3 min (6 steps) to 30 min (28 steps) on 16 vCPUs, summing to 3.0 h.", "r²SCAN+U single point, 10 runs (spin-polarised): from 18 s (21 atoms, 108 k-points) to 4.6 min (126 atoms, 8 k-points) on 16 vCPUs, summing to 24 min.", "Together these used 56 vCPU-hours.", "Its runs, timed or not, include those on the perfect crystal."]}}